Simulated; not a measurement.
{"formula": "Ga2Sn2S5", "space_group": "Pna2_1", "property": "the gap and the moments in a hybrid functional", "method": {"name": "a hybrid functional, starting from the crystal as relaxed in r²SCAN", "program": "dft", "settings": {"hybrid": "r2SCANh"}, "run_in": "r²SCANh", "as_run": ["The DFT code calculated the crystal as relaxed in r²SCAN, with no atom moved, in r²SCANh, which has 10% exact exchange at every range, with the rest of exchange and correlation from r²SCAN."], "in_general": "Bands and any moments are made self-consistent in the hybrid from the ground state's magnetic order, with atoms held and without spin–orbit coupling. The less a crystal screens, the more exact exchange it needs. In our tests against 125 nonmagnetic solids' measured gaps, HSE06 was mostly nearer where PBE0 gave under 5 eV, which averaged 0.5 too wide. PBE0 was nearer above. Beyond 6.5 eV both fell short. The DFT code gives the levels and the moments, and our own scripts find the band edges among them."}, "notes": ["The DFT code calculated the crystal as relaxed in r²SCAN, with no atom moved, in r²SCANh, which has 10% exact exchange at every range, with the rest of exchange and correlation from r²SCAN."], "structure": {"cell": {"a": 12.554, "b": 6.328, "c": 10.973}, "sites": [["Ga", "4a", 0.1815, 0.1546, 0], ["Ga", "4a", 0.2307, 0.6471, 0.1663], ["Sn", "4a", 0.0215, 0.4469, 0.5256], ["Sn", "4a", 0.0377, 0.0496, 0.297], ["S", "4a", 0.0059, 0.1438, 0.0588], ["S", "4a", 0.0597, 0.6469, 0.2416], ["S", "4a", 0.1736, 0.9802, 0.8157], ["S", "4a", 0.2131, 0.4904, 0.6424], ["S", "4a", 0.228, 0.4956, 0.9799]], "relaxed_in": "r²SCAN", "starting_structure": "a measured one from the Crystallography Open Database"}, "values": {"band_gap_by_r²SCANh_in_eV": 2.44}, "notes_on_the_results": {"notes": ["Band gap (r²SCANh): 2.44 eV, indirect, from a point near k = (0, 0.16, 0) to a point near k = (0.36, 0.32, 0.02). At their nearest, the two edges' k-points lie 0.24 Å⁻¹ apart. The least direct gap is 2.51 eV, at a point near k = (0, 0.27, 0). r²SCAN's own gap is 1.98 eV, and its least direct gap is 2.06 eV. Here k is in the reciprocal axes of the conventional cell."]}, "run_times": {"this_calculation": ["r²SCANh single point with band energies (36 atoms, 8 k-points, bands at 7 k-points): 2.1 min on 32 vCPUs (AMD EPYC)."]}}